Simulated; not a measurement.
{"formula": "TmAl3(BO3)4", "space_group": "R32", "property": "band gap under pressure", "method": {"name": "r²SCAN, from cells of slightly less and more volume with the shape and atoms relaxed, at 0 K", "program": "our DFT code", "known_error": "In our tests of r²SCAN on nine mostly stiff crystals without moments, the gap's dE/d ln V was on average 1.0 eV from the measured one and its dE/dP 7 meV per GPa, though a soft crystal's error per GPa can be many times that; none of those tests used our PAW files with 4f in the core."}, "notes": ["With 4f held in the core, the band edges are those of the other electrons, and the real crystal may have a 4f level between them.", "The remaining notes are on the crystal's structure and ground state.", "Tm is calculated as trivalent, with its 4f electrons held in the core, so their moment and levels are left out. Its PAW file is pslibrary's, regenerated with an added f projector that was set by agreement with VASP.", "Tm's empty 4f level may really lie below the conduction band, and narrow the gap.", "The gap in r²SCAN is usually too narrow, unless a real 4f level lies inside it."], "values": {"gap_slope_with_pressure_meV_per_GPa": 11.2, "gap_slope_with_log_volume_eV": -2.24, "least_direct_gap_slope_with_log_volume_eV": -2.22, "hydrostatic_bulk_modulus_GPa": 200}, "structure": {"cell": {"a": 9.261, "c": 7.19}, "sites": [["Tm", "3a", 0, 0, 0], ["Al", "9d", 0.4445, 0, 0], ["B", "3b", 0, 0, 0.5], ["B", "9e", 0.5562, 0, 0.5], ["O", "9e", 0.1488, 0, 0.5], ["O", "9e", 0.408, 0, 0.5], ["O", "18f", 0.0327, 0.8173, 0.186]], "relaxed_in": "r²SCAN", "starting_structure": "a measured one from the Crystallography Open Database"}, "ground_state": {"method": "r²SCAN", "program": "our DFT code", "energy_above_hull_meV_per_atom": 0, "band_gap_eV": 6.41, "magnetic_order_without_4f_moments": "none"}, "notes_on_the_results": {"notes": ["With 2% less and more volume (steps of 0.02 in ln V), and the shape and atoms relaxed, the pressure changes by +4.15 and −3.83 GPa, which is a bulk modulus of 200 GPa. Each 1% of volume changes a by 0.23% and c by 0.54%.", "The r²SCAN gap changes by +42 meV when squeezed and by −47 meV when stretched, so dE/d ln V is −2.24 eV and dE/dP is 11.2 meV per GPa.", "The least direct gap changes by +42 meV when squeezed and by −47 meV when stretched, so its dE/d ln V is −2.22 eV and its dE/dP is 11.1 meV per GPa."]}, "run_times": {"this_property": ["Our DFT code, r²SCAN relaxation in a fixed cell, 5 runs (20 atoms, 208 k-points): from 11 s (2 steps) to 24 s (5 steps) on 16 vCPUs (AMD EPYC), summing to 89 s.", "Our DFT code, r²SCAN single point with band energies, 3 runs (20 atoms, 4×4×4 k-mesh, bands at 34 k-points): 15 to 16 s each on 4 vCPUs (AMD EPYC), summing to 47 s.", "Together these used 27 vCPU-minutes."]}}